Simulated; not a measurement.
{"formula": "RuB", "space_group": "I4_1md", "property": "electric field gradients and quadrupole couplings", "method": {"name": "r²SCAN", "program": "dft", "known_error": "In our tests on 74 crystals, 83 quadrupole couplings of various elements lay typically 10% from the measured ones, and within 25% four times in five, though small ones can be far off."}, "notes": ["The gradients are for atoms at rest. Vzz is the tensor's principal value of largest size. A coupling is the size of eQVzz/h, for the isotope's tabulated quadrupole moment Q (Stone, IAEA, INDC(NDS)-0833, 2021)."], "caution": "Some of these results are doubtful; see the notes after them.", "values": {"sites": {"Ru": {"Vzz_1e21_V_per_m2": -3.65, "asymmetry": 0.91, "isotope": "101Ru", "quadrupole_coupling_size_MHz": 40.5, "highest_NQR_line_MHz": 10.9}, "B": {"Vzz_1e21_V_per_m2": -0.33, "asymmetry": 0.4, "Vzz_axis": "at right angles to c", "isotope": "11B", "quadrupole_coupling_size_MHz": 0.324, "highest_NQR_line_MHz": 0.166}}}, "structure": {"cell": {"a": 2.835, "c": 10.075}, "sites": [["Ru", "4a", 0, 0, 0], ["B", "4a", 0, 0, 0.418]], "relaxed_in": "r²SCAN", "starting_structure": "a calculated one from the Alexandria database"}, "ground_state": {"method": "r²SCAN", "program": "dft", "energy_above_hull_meV_per_atom": 80, "magnetic_order": "none"}, "notes_on_the_results": {"notes": ["By Löwdin's projections, B's p orbital along the axis of Vzz holds 0.84 electrons, and the two across it 0.78 each on average. These counts move charge from anions to cations, so they compare only between sites with like neighbours, and to about 0.03 electron. In our tests an imbalance of under 0.2 electron followed the gradient poorly.", "At Ru, a coarser mesh of k-points may change the gradient by up to a quarter, or by 0.04 × 10²¹ V/m² where it is small.", "Where the asymmetry is near 1, Vzz's sign and axis say little.", "The remaining notes are on the crystal's structure and ground state.", "The crystal lies 80 meV per atom above another structure of this formula, one built by analogy with a form of OsB, in space group P-6m2."]}, "run_times": {"this_property": ["r²SCAN single point with electric field gradients (4 atoms, 25,600 k-points): 14 s on 16 vCPUs (AMD EPYC).", "r²SCAN single point with electric field gradients (4 atoms, 9,600 k-points): 23 s on 4 vCPUs (AMD EPYC).", "r²SCAN single point (4 atoms, 6,561 k-points): 24 s on 4 vCPUs (AMD EPYC).", "Together these used 6.9 vCPU-minutes."]}}